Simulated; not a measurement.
{"formula": "Mg2Au6Al", "space_group": "P4_2/mnm", "property": "plasma frequency and Fermi velocity", "method": {"name": "r²SCAN", "program": "The DFT code and BoltzTraP2 26.3.1", "known_error": "In our tests on 28 metals, its plasma frequencies missed the measured ones by 13% in the median and were mostly too high, most of all in the magnets Fe and FeSn, at 1.7 and 2.6 times the measured."}, "notes": ["BoltzTraP2 interpolated the bands from 1170 irreducible k-points. The sums over the Fermi surface are at 300 K, without spin–orbit coupling. The plasma frequency is Drude's, unscreened. All electrons are taken to have one mean free path λ, which isn't calculated. Correlations that make electrons heavier are left out."], "structure": {"cell": {"a": 8.381, "c": 4.35}, "sites": [["Mg", "4f", 0.2976, 0.2976, 0], ["Au", "4g", 0.3746, 0.6254, 0], ["Au", "8i", 0.0296, 0.676, 0], ["Al", "2a", 0, 0, 0]], "relaxed_in": "r²SCAN", "starting_structure": "a calculated one from the Alexandria database"}, "values": {"plasma_frequency_eV": 5.63, "rms_fermi_velocity_1e5_m_per_s": 9.89, "resistivity_times_mean_free_path_1e-16_ohm_m2": 16.1, "lowest_plasma_frequency_eV": 5.2, "highest_plasma_frequency_eV": 6.4, "resistivity_times_mean_free_path_along_best_axis_1e-16_ohm_m2": 12.9, "resistivity_times_mean_free_path_along_worst_axis_1e-16_ohm_m2": 18.3}, "ground_state": {"method": "r²SCAN", "program": "dft", "energy_above_hull_meV_per_atom": 0, "magnetic_order": "none"}, "notes_on_the_results": {"notes": ["The plasma frequency is 5.20 eV in the ab plane and 6.40 along c, with a root mean square of 5.63. On their own k-mesh, these sums have 0.21 states per eV and atom at the Fermi level.", "The resistivity times λ is 18.3 × 10⁻¹⁶ Ω m² in the ab plane and 12.9 along c, with a harmonic mean of 16.1."]}, "run_times": {"this_property": ["r²SCAN single point with band energies, 10 runs (18 atoms, 160 k-points): from 9 s (bands at 84 k-points) to 90 s (bands at 320 k-points) on 16 vCPUs, summing to 7.2 min.", "BoltzTraP2, band interpolation and Boltzmann transport, 5 runs (18 atoms): from 10 s (7 bands, 36 irreducible k-points) to 24 s (8 bands, 1,170 irreducible k-points) on 4 vCPUs (Intel Xeon), summing to 81 s.", "Together these used 2.0 vCPU-hours."]}}